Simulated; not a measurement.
{"formula": "CuHfZrS4", "space_group": "Imma", "property": "band gap", "method": {"name": "HSE06, without phonons or spin–orbit coupling", "program": "dft", "known_error": "In our tests HSE06 closed several narrow gaps, of up to 0.3 eV, and an optical one of 0.75 eV. A zero can also be false where the real crystal has a lower symmetry."}, "notes": ["The calculation keeps the crystal's symmetry, so it could miss a gap that needs orbitals or charges to order, or atoms to pair."], "structure": {"cell": {"a": 7.29, "b": 7.357, "c": 10.378}, "sites": [["Cu", "4e", 0, 0.25, 0.6276], ["Hf", "4a", 0, 0, 0], ["Zr", "4c", 0.25, 0.25, 0.25], ["S", "8h", 0, 0.0013, 0.2458], ["S", "8i", 0.2449, 0.25, 0.0003]], "relaxed_in": "r²SCAN", "starting_structure": "a calculated one from the Alexandria database"}, "values": {"band_gap_eV": 0.0}, "ground_state": {"method": "r²SCAN", "program": "dft", "energy_above_hull_meV_per_atom": 15, "band_gap_eV": 0.0, "band_gap_with_spin_orbit_eV": 0.0, "magnetic_order": "none"}, "run_times": {"this_property": ["HSE06 single point with band energies (14 atoms, 4×4×4 k-mesh, bands at 3 k-points): 36 s on 16 vCPUs (AMD EPYC).", "HSE06 single point (14 atoms, 4×4×4 k-mesh): 26 s on 16 vCPUs (AMD EPYC).", "Together these used 17 vCPU-minutes."]}}